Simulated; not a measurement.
{"formula": "CeCoGa5", "space_group": "P4/mmm", "property": "orbital make-up of the electronic states", "method": {"name": "r²SCAN, with Löwdin's projections of the states", "program": "our DFT code", "known_error": "In our tests on 61 crystals, our DFT code and VASP agreed within 0.05 eV on a centre and 1 point on a share nine times in ten, but another choice of orbitals often changes a share by 10 to 60% of itself, and typically moves a centre by 0.1 eV, or by 0.3 for an early metal's d and 0.7 for a metal's p."}, "notes": ["Our DFT code projects the states on free atoms' orbitals, made orthogonal by Löwdin's method, and our own script averages over energy, so counts and shares are approximate.", "A shell's centre is the mean energy of the middle 80% of its filled states, over all its element's atoms, and its marks are the means around their 10% and 90% points. Its count includes its share of the bonds, so a formally empty shell has one too.", "Energies are from the Fermi level, and states are counted down to −12 eV, or −17 for Ce 5d, Ga 4s and Ga 4p. A shell may have gaps between its marks, so its centre is a mean and needn't be a level. Weight in a distant band can pull a mark far out, and the centre too.", "Densities of states are of both spins, and are converged to about 5%, except beside narrow peaks and in dips. Those at the Fermi level are averaged over about 0.1 eV, so beside a steep edge they take in its tail.", "The rest of the states lies in shells that aren't named, such as most elements' outer s, or in no orbital, as between the atoms. Most metals' empty p shells aren't projected on, so their neighbours' counts and shares take in part of that weight.", "The d shell of Ce is wide enough to take in part of the neighbours' states, so its weight in the filled states and at the Fermi level can be too high.", "These states are calculated without spin–orbit coupling, which would split Ce 4f.", "The remaining notes are on the crystal's structure and ground state.", "r²SCAN leaves the 4f electron of trivalent Ce at the Fermi level, which can make an insulator a metal. A partly filled 4f shell has several states in r²SCAN, and a calculation can end in one that is up to 0.1 eV per atom above the lowest. r²SCAN puts the magnetic metals Cr, Fe and Co too low in energy beside many of their compounds, so one that has been made can seem unstable, most of all where that element is among its competing phases.", "r²SCAN can give a metal moments that are too large, or that the real one lacks, and can choose the wrong order."], "structure": {"cell": {"a": 4.254, "c": 6.833}, "sites": [["Ce", "1a", 0, 0, 0], ["Co", "1b", 0, 0, 0.5], ["Ga", "1c", 0.5, 0.5, 0], ["Ga", "4i", 0, 0.5, 0.3146]], "relaxed_in": "r²SCAN", "starting_structure": "a calculated one from the Alexandria database"}, "values": {"filled_shells": {"Ce 5d": {"electrons_per_atom": 2.8, "centre_eV": -2.87, "lower_mark_eV": -6.9, "upper_mark_eV": -0.8}, "Ce 4f": {"electrons_per_atom": 1.1, "centre_eV": -0.47, "lower_mark_eV": -2.0, "upper_mark_eV": -0.1}, "Co 3d": {"electrons_per_atom": 8.0, "centre_eV": -1.69, "lower_mark_eV": -3.1, "upper_mark_eV": -0.8}, "Ga 4s": {"electrons_per_atom": 1.1, "centre_eV": -6.18, "lower_mark_eV": -9.1, "upper_mark_eV": -2.9}, "Ga 4p": {"electrons_per_atom": 1.9, "centre_eV": -3.22, "lower_mark_eV": -7.8, "upper_mark_eV": -0.8}}, "states_at_the_fermi_level_per_eV_per_atom": 0.51, "mean_states_per_eV_per_atom_in_ranges_from_the_fermi_level": {"−1.5 to 0 eV": 0.77, "−0.3 to 0 eV": 0.53, "0 to 0.3 eV": 0.64, "0 to 1.5 eV": 1.27}, "shares_at_the_fermi_level_percent": {"Ce 4f": 39, "Ga 4p": 28, "Co 3d": 17, "Ce 5d": 9, "Ga 4s": 6, "the rest": 2}, "states_at_the_fermi_level_per_eV_per_atom_of_its_element": {"Ce 5d": 0.31, "Ce 4f": 1.36, "Co 3d": 0.61, "Ga 4s": 0.042, "Ga 4p": 0.2}}, "ground_state": {"method": "r²SCAN", "program": "our DFT code", "energy_above_hull_meV_per_atom": 7, "magnetic_order": "antiferromagnetic"}, "notes_on_the_results": {"notes": ["Within 1.5 eV of the Fermi level the density of states, per eV and atom and averaged over about 0.1 eV, is highest (2.53) at +1.20 eV. Within 1.5 eV of the Fermi level it is lowest (0.47) at −0.50 eV."]}, "run_times": {"this_property": ["Our DFT code, r²SCAN single point with density of states (14 atoms, 180 k-points, 1,210-point k-mesh for the density of states, spin-polarised): 66 s on 16 vCPUs (Intel Xeon)."]}}